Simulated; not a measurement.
{"formula": "Ca2ScSbO6", "space_group": "P2_1/c", "property": "band gap under pressure", "method": {"name": "r²SCAN, from cells of slightly less and more volume with the shape and atoms relaxed, at 0 K", "program": "dft", "known_error": "In our tests of r²SCAN on nine mostly stiff crystals without moments, the gap's dE/d ln V was on average 1.0 eV from the measured one and its dE/dP 7 meV per GPa, though a soft crystal's error per GPa can be many times that."}, "notes": ["The slopes leave out spin–orbit coupling, which can change them.", "The remaining notes are on the crystal's structure and ground state.", "The gap in r²SCAN is typically 20 to 30% too narrow, by our tests."], "structure": {"cell": {"a": 5.49, "b": 5.643, "c": 9.582, "beta": 124.96}, "sites": [["Ca", "4e", 0.2624, 0.05, 0.7497], ["Sc", "2a", 0, 0, 0], ["Sb", "2d", 0.5, 0, 0.5], ["O", "4e", 0.1615, 0.0329, 0.2574], ["O", "4e", 0.2583, 0.6974, 0.049], ["O", "4e", 0.3582, 0.211, 0.0519]], "relaxed_in": "r²SCAN", "starting_structure": "a calculated one from the Materials Project"}, "values": {"gap_slope_with_pressure_meV_per_GPa": 42.4, "gap_slope_with_log_volume_eV": -6.93, "least_direct_gap_slope_with_log_volume_eV": -7.61, "hydrostatic_bulk_modulus_GPa": 163}, "ground_state": {"method": "r²SCAN", "program": "dft", "energy_above_hull_meV_per_atom": 0, "band_gap_eV": 4.6, "band_gap_with_spin_orbit_eV": 4.6, "magnetic_order": "none"}, "notes_on_the_results": {"notes": ["With 2% less and more volume (steps of 0.02 in ln V), and the shape and atoms relaxed, the pressure changes by +3.40 and −3.13 GPa, which is a bulk modulus of 163 GPa. Each 1% of volume changes a by 0.34%, b by 0.30% and c by 0.35%, and the angles too.", "The r²SCAN gap changes by +138 meV when squeezed and by −139 meV when stretched, so dE/d ln V is −6.93 eV and dE/dP is 42.4 meV per GPa.", "The least direct gap changes by +149 meV when squeezed and by −155 meV when stretched, so its dE/d ln V is −7.61 eV and its dE/dP is 46.6 meV per GPa."]}, "run_times": {"this_property": ["r²SCAN relaxation in a fixed cell, 7 runs (20 atoms, 150 k-points): from 12 s (1 step) to 23 s (4 steps) on 16 vCPUs (AMD EPYC), summing to 2.1 min.", "r²SCAN single point with band energies, 3 runs (20 atoms, 36 k-points): from 8 s (bands at 47 k-points) to 10 s (bands at 59 k-points) on 16 vCPUs, summing to 28 s.", "Together these used 41 vCPU-minutes."]}}